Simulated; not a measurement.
{"conductor": "TaC (rock salt)", "space_group": "Fm-3m (225)", "shape": "a free-standing (110) film", "atoms_in_the_bare_cut's_repeat": "Ta3C3", "nominal_thickness_nm_at_r²SCAN's_lattice": 0.47, "series": ["The (110) films of TaC (rock salt)"], "about": "The ballistic conductance counts the channels that are open along the current, with the atoms at rest. It's the most that this perfect periodic structure could pass, with ideal contacts, and isn't a resistivity: a real line conducts far less once it's longer than a mean free path, and roughness can scatter its surface's states most.", "method": "Plane-wave PAW DFT in VASP, in r²SCAN, PBEsol and RPBE, at 450 eV, with the datasets C and Ta_pv, about 15 Å of vacuum and no dipole correction. The structure is r²SCAN's, and in PBEsol and RPBE it's scaled evenly to that method's own bulk volume, without being relaxed again. The self-consistent run, which gives the work function, has a Gaussian smearing of 0.06 eV, and k-points that span 60 Å or more. In its fixed potential we took the bands and their slopes at 1277 k-points in r²SCAN, on a mesh that is 3 times as fine near the Fermi level. Our own script then continued each level linearly across its cell of that mesh, found the chemical potential at 300 K, and averaged the number of open channels over the electrons' energies. The bulk's values are calculated likewise, along the same direction. The nominal thickness is that of a layer that holds the conductor's atoms at the bulk's mean volume for an atom. The excess energy is at 0 K, over as much of the bulk crystal as its atoms make. 1 fΩ m² is 10⁻¹⁵ Ω m², and one quantum is 77.5 µS.", "structure_found_by": "It's a flat cut through the crystal. It keeps r²SCAN's bulk lattice along its plane, in the shortest repeat. PBEsol relaxed all its atoms, both as cut and from a shaken start with no symmetry. The shaken one ended no lower, to within 4 meV, so r²SCAN then relaxed the other. Longer repeats and other packings weren't searched, so it needn't be the lowest form, and a real film might reconstruct or break up. r²SCAN's relaxation has 0.1 eV of smearing, and k-points that span 40 Å or more. With those it also tried a start with parallel moments and one with mixed signs. The cell is 0.049 eV lower with moments, so it was relaxed again with them, and the other methods start from those. Each method's final run also started from larger moments, whose state is taken, with no further relaxation, if it's over 3 meV lower. Another magnetic order may be lower still.", "tests": "Our sums gave free electrons' exact conductance within 1% in one, two and three dimensions, but they can miscount at a node or a small gap, usually upwards, unless the mesh there is very fine. Several metals' bulk conductances are within about 1% of those that a second code, our DFT code, gave by another method, and CoSi's and CuAl2's within 3%. A finer mesh moved most tested bulks' by at most about 1%. In seven films, of Cu, Ru, Mo, NiAl, MoP, CoSi and NbAs, a cutoff of 600 eV, 5 Å more vacuum, denser k-points or a finer mesh for the bands moved r²SCAN's conductance by at most 1.1%, its excess energy by 0.4% and its work function by 0.03 eV (0.7%). ", "lab_check": "The conductance hasn't been checked against measurements. The work functions missed our check, on 24 clean faces of ten elements, in films of 1.5 nm or more, against Derry, Kern and Worth's recommended values (as arXiv:1902.07811 quotes them). On average r²SCAN's were 0.28 eV (5.9%) off, PBEsol's 0.20 eV (4.2%) and RPBE's 0.41 eV (8.7%), mostly too low, where our mark was 5%. Their changes between faces were 38 to 43% off, against a mark of 35%, though about 89% had the right sign.", "doubts": ["Some of these results are doubtful; see the notes after them."], "results": {"r²SCAN": {"ballistic_conductance_along": {"[1-10]": {"in_quanta_of_2e2_over_h_per_nm_of_width": 5.54, "per_area_of_the_cross_section_per_fOhm_m2": 0.906, "the_bulk's_per_fOhm_m2": 1.07, "over_the_bulk's": 0.844, "quanta_with_the_chemical_potential_shifted_by_eV": {"-0.2": 6.34, "-0.1": 6.16, "+0.1": 5.09, "+0.2": 5.09}, "percent_in_the_up_spin": 51, "conductivity_over_the_bulk's_if_all_states_had_one_lifetime": 0.549}, "[001]": {"in_quanta_of_2e2_over_h_per_nm_of_width": 3.6, "per_area_of_the_cross_section_per_fOhm_m2": 0.589, "the_bulk's_per_fOhm_m2": 0.941, "over_the_bulk's": 0.626, "quanta_with_the_chemical_potential_shifted_by_eV": {"-0.2": 3.71, "-0.1": 3.64, "+0.1": 3.49, "+0.2": 3.49}, "percent_in_the_up_spin": 47, "conductivity_over_the_bulk's_if_all_states_had_one_lifetime": 0.292}}, "density_of_states_at_the_chemical_potential_per_eV_and_atom_of_the_conductor": 0.403, "the_bulk's_density_of_states": 0.3, "work_function_eV": 4.37, "excess_energy_eV_per_atom": 1.045, "excess_energy_per_nominal_surface_J_m2": 3.56, "moments_in_the_atoms'_spheres_muB": {"least": -0.03, "most": 0.22, "sum": 0.39}}, "PBEsol": {"lengths_scaled_by": 0.9945, "ballistic_conductance_along": {"[1-10]": {"in_quanta_of_2e2_over_h_per_nm_of_width": 6.23, "per_area_of_the_cross_section_per_fOhm_m2": 1.02, "the_bulk's_per_fOhm_m2": 1.08, "over_the_bulk's": 0.946, "quanta_with_the_chemical_potential_shifted_by_eV": {"-0.2": 6.63, "-0.1": 6.75, "+0.1": 5.85, "+0.2": 6.26}, "percent_in_the_up_spin": 52, "conductivity_over_the_bulk's_if_all_states_had_one_lifetime": 0.575}, "[001]": {"in_quanta_of_2e2_over_h_per_nm_of_width": 3.88, "per_area_of_the_cross_section_per_fOhm_m2": 0.639, "the_bulk's_per_fOhm_m2": 0.951, "over_the_bulk's": 0.672, "quanta_with_the_chemical_potential_shifted_by_eV": {"-0.2": 4.55, "-0.1": 4.12, "+0.1": 3.75, "+0.2": 3.66}, "percent_in_the_up_spin": 48, "conductivity_over_the_bulk's_if_all_states_had_one_lifetime": 0.266}}, "density_of_states_at_the_chemical_potential_per_eV_and_atom_of_the_conductor": 0.512, "the_bulk's_density_of_states": 0.309, "work_function_eV": 4.32, "excess_energy_eV_per_atom": 1.088, "excess_energy_per_nominal_surface_J_m2": 3.75, "moments_in_the_atoms'_spheres_muB": {"least": -0.01, "most": 0.14, "sum": 0.27}}, "RPBE": {"lengths_scaled_by": 1.0068, "ballistic_conductance_along": {"[1-10]": {"in_quanta_of_2e2_over_h_per_nm_of_width": 5.74, "per_area_of_the_cross_section_per_fOhm_m2": 0.932, "the_bulk's_per_fOhm_m2": 1.06, "over_the_bulk's": 0.881, "quanta_with_the_chemical_potential_shifted_by_eV": {"-0.2": 6.44, "-0.1": 6.39, "+0.1": 5.55, "+0.2": 5.64}, "percent_in_the_up_spin": 51, "conductivity_over_the_bulk's_if_all_states_had_one_lifetime": 0.569}, "[001]": {"in_quanta_of_2e2_over_h_per_nm_of_width": 3.68, "per_area_of_the_cross_section_per_fOhm_m2": 0.598, "the_bulk's_per_fOhm_m2": 0.929, "over_the_bulk's": 0.644, "quanta_with_the_chemical_potential_shifted_by_eV": {"-0.2": 4.13, "-0.1": 3.74, "+0.1": 3.54, "+0.2": 3.53}, "percent_in_the_up_spin": 48, "conductivity_over_the_bulk's_if_all_states_had_one_lifetime": 0.279}}, "density_of_states_at_the_chemical_potential_per_eV_and_atom_of_the_conductor": 0.448, "the_bulk's_density_of_states": 0.321, "work_function_eV": 4.15, "excess_energy_eV_per_atom": 0.933, "excess_energy_per_nominal_surface_J_m2": 3.13, "moments_in_the_atoms'_spheres_muB": {"least": -0.02, "most": 0.18, "sum": 0.32}}, "PBEsol+SOC": {"no_result": "It's magnetic in PBEsol, and we added spin–orbit coupling only where there are no moments."}}, "agreement_on_the_conductance_per_area": {"[1-10]": {"range_across_methods_as_percent_of_their_mean": 12, "it_is": "below the bulk's in every method"}, "[001]": {"range_across_methods_as_percent_of_their_mean": 8, "it_is": "below the bulk's in every method"}}, "inside_the_film": {"about": "In r²SCAN. The shares of the conductance along [1-10] weigh each state by its projections on the atoms' spheres, which favour d orbitals.", "layers": 3, "spacings_of_the_top_layers_in_the_bulk_and_here_A": [[1.579, 1.504], [1.579, 1.504]], "percent_of_the_conductance_by_layer_from_the_top": [["TaC", 42.7], ["TaC", 14.6], ["TaC", 42.7]]}, "structure_in_r²SCAN": {"repeat_A": [[3.1587, 0.0, 0.0], [0.0, 4.4671, 0.0]], "currents'_directions": {"[1-10]": [1.0, 0.0, 0.0], "[001]": [0.0, 1.0, 0.0]}, "atoms_A": [["C", 0.0, 2.234, 7.518], ["Ta", 0.0, 0.0, 7.675], ["C", 1.579, 0.0, 9.1], ["Ta", 1.579, 2.234, 9.1], ["C", 0.0, 2.234, 10.682], ["Ta", 0.0, 0.0, 10.525]], "their_moments_muB": [-0.02, 0.22, -0.02, 0.03, -0.02, 0.22]}, "notes_on_the_results": {"doubts": ["It has moments in r²SCAN, unlike the bulk in these runs. r²SCAN tends to overestimate a metal's moments, so they may be too large or spurious."]}, "run_times": ["r²SCAN relaxation of a bulk crystal, in VASP, 2 runs (2 atoms): 13 to 32 s each on 16 vCPUs (AMD EPYC, Intel Xeon).", "r²SCAN bands of a bulk crystal, in VASP (2 atoms): 261 s on 16 vCPUs (Intel Xeon).", "PBEsol relaxation of a bulk crystal, in VASP, 2 runs (2 atoms): 7 to 17 s each on 16 vCPUs (AMD EPYC, Intel Xeon).", "PBEsol bands of a bulk crystal, in VASP (2 atoms): 81 s on 16 vCPUs (Intel Xeon).", "RPBE relaxation of a bulk crystal, in VASP, 2 runs (2 atoms): 14 to 15 s each on 16 vCPUs (AMD EPYC, Intel Xeon).", "RPBE bands of a bulk crystal, in VASP (2 atoms): 110 s on 16 vCPUs (Intel Xeon).", "PBEsol bands with spin–orbit coupling of a bulk crystal, in VASP (2 atoms): 362 s on 16 vCPUs (Intel Xeon).", "PBEsol relaxation of a film, in VASP, 2 runs (6 atoms): 100 to 198 s each on 16 vCPUs (AMD EPYC).", "r²SCAN relaxation of a film, in VASP, 2 runs (6 atoms): 220 to 631 s each on 16 vCPUs (AMD EPYC).", "r²SCAN single point of a film, in VASP, 3 runs (6 atoms): 232 to 473 s each on 16 vCPUs (AMD EPYC).", "r²SCAN bands of a film, in VASP (6 atoms): 5,789 s on 16 vCPUs (Intel Xeon).", "r²SCAN single point of a bulk crystal, in VASP (2 atoms): 133 s on 16 vCPUs (AMD EPYC).", "PBEsol bands of a film, in VASP (6 atoms): 2,706 s on 16 vCPUs (AMD EPYC).", "PBEsol single point of a film, in VASP (6 atoms): 193 s on 16 vCPUs (Intel Xeon).", "PBEsol single point of a bulk crystal, in VASP (2 atoms): 82 s on 16 vCPUs (AMD EPYC).", "RPBE bands of a film, in VASP (6 atoms): 2,294 s on 16 vCPUs (AMD EPYC).", "RPBE single point of a film, in VASP (6 atoms): 251 s on 16 vCPUs (AMD EPYC).", "RPBE single point of a bulk crystal, in VASP (2 atoms): 31 s on 16 vCPUs (AMD EPYC)."]}